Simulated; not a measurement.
{"formula": "AlF3", "space_group": "R-3c", "property": "surface energy and band edges", "of": {"face": "(0 0 0 1)", "termination": "half a plane of F, with Al at 1.04 Å beneath it as cut"}, "method": {"name": "r²SCAN on a slab, with HSE06 for the band edges that are marked so", "program": "dft", "known_error": "In our tests on ten faces, ionisation energies were on average 0.4 eV off in HSE06 and 0.8 in r²SCAN, and up to 1.1 and 1.7 too low (MgO), and seven faces' affinities 0.3 and 0.4 eV off on average, and up to 0.9 and 1.2; the surface energy is untested."}, "notes": ["The band edges are the crystal's own, and leave out the face's states in the gap.", "The cut leaves half of one plane on each side, and a face that ends in a whole plane can have very different values.", "The cut breaks 14.5 Al–F (1.80 Å) bonds per nm², for the two new faces together.", "The slab is bare and stoichiometric. A learned potential (PET-OMat) chose its cut and starting positions, from which r²SCAN relaxed it, with its middle held. A reconstruction may have been missed.", "The remaining notes are on the crystal's structure and ground state.", "The gap of a halide in r²SCAN is typically 25 to 35% too narrow, by our tests."], "caution": "Some of these results are doubtful; see the notes after them.", "values": {"surface_energy_J_per_m2": 1.38, "ionisation_energy_eV": 13.15, "electron_affinity_eV": 4.07, "ionisation_energy_hse06_eV": 14.36, "electron_affinity_hse06_eV": 3.84, "gap_at_face_eV": 6.41, "filled_surface_states_above_valence_top_eV": 2.67, "tensile_surface_stress_averaged_over_directions_N_per_m": -0.3, "outer_atoms_move_out_from_slab_middle_A": {"F": {"least": -0.25, "greatest": 0.4}}}, "structure": {"cell": {"a": 4.883, "c": 12.482}, "sites": [["Al", "6b", 0, 0, 0], ["F", "18e", 0.4134, 0, 0.25]], "relaxed_in": "r²SCAN", "starting_structure": "a measured one from the Crystallography Open Database", "slab": {"atoms": 80, "thickness_A": 20.8, "surface_cell": {"a": 4.88, "b": 8.46, "gamma": 90.0}}}, "ground_state": {"method": "r²SCAN", "program": "dft", "energy_above_hull_meV_per_atom": 0, "magnetic_order": "none"}, "notes_on_the_results": {"notes": ["Relaxing moves F atoms by up to 1.5 Å, so the values are of a face that has rearranged, and may no longer end as it was cut.", "The gap is wider than any in our tests, so the band edges may be off by more than in those."]}, "run_times": {"this_property": ["The learned potential PET-OMat, first guess at the structure, which DFT may not use (8 atoms): 12 s on 4 vCPUs (AMD EPYC).", "The learned potential PET-OMat, screening and relaxations of candidate slabs, 3 runs (at most 128 atoms): from 1.9 min (1 face) to 11 min (13 faces) on 16 vCPUs (AMD EPYC), summing to 15 min.", "r²SCAN relaxation in a fixed cell, 6 runs (cell with vacuum): from 60 s (40 atoms, 12 k-points, 7 steps) to 8.1 min (80 atoms, 8 k-points, 7 steps) on 16 vCPUs, summing to 18 min.", "r²SCAN single point, 6 runs (cell with vacuum): from 11 s (40 atoms, 15 k-points) to 67 s (80 atoms, 15 k-points) on 16 vCPUs, summing to 3.4 min.", "r²SCAN single point, 6 runs: from 6 s (16 atoms, 90 k-points) to 77 s (64 atoms, 3 k-points, cell with vacuum) on 4 vCPUs, summing to 3.4 min.", "r²SCAN single point with band energies, 3 runs (cell with vacuum): from 57 s (56 atoms, 15 k-points, bands at 22 k-points) to 2.8 min (80 atoms, 15 k-points, bands at 22 k-points) on 16 vCPUs (AMD EPYC), summing to 5.3 min.", "r²SCAN single point with band energies, 2 runs (8 atoms, bands at 1 k-point): 4 s (4×4×4 k-mesh) and 4 s (108 k-points) on 4 vCPUs (Intel Xeon).", "HSE06 single point with band energies (8 atoms, 4×4×4 k-mesh, bands at 1 k-point): 9 s on 16 vCPUs (AMD EPYC).", "HSE06 single point, 3 runs (cell with vacuum): from 3.1 min (40 atoms, 6 k-points) to 8.9 min (64 atoms, 3 k-points) on 16 vCPUs (Intel Xeon), summing to 21 min.", "Together these used 17 vCPU-hours.", "These runs were for 3 cuts of its faces together."]}}